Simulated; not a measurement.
{"formula": "Bi4Ge3O12", "space_group": "I-43d", "property": "point defect", "of": {"defect": "Ge vacancy"}, "method": {"name": "r²SCAN supercell at one k-point, searched from several starting structures in PBEsol, relaxed in VASP, given its energies by single points in our DFT code, corrected for its size, and set against HSE06's band edges", "program": "VASP 6.6.1 for the supercells' structures, with our DFT code for their energies, our DFT code for the band edges and the permittivity, our DFT code for the search for higher spins, and pydefect 0.10.1 for the correction", "known_error": "This sort of defect wasn't checked systematically, but donors' levels deeper than 0.1 eV were 0.4 eV from measured ones on average, and anion vacancies' 0.6 eV; formation energies were 0.5 eV off for Schottky and Frenkel pairs, nearly all in halides, and a like calculation of neutral oxygen vacancies was 0.8 eV off. All those tests but the oxygen vacancies' had VASP's energies for the supercells, and not our DFT code's. For those energies the cells weren't relaxed again in our DFT code, which would usually change the energies only slightly."}, "notes": ["At a charge of −2 or above, the vacancy's holes can bond the anions around it in many ways. So further starting structures brought those anions together, or moved one towards the empty site. The most promising new structures, if any, were also relaxed in r²SCAN, and count where it finds them clearly lower. A still lower one isn't ruled out.", "The remaining notes are on the crystal's structure and ground state.", "With spin–orbit coupling a gap in r²SCAN is usually too narrow, so it needn't be nearer the real one than the gap without."], "caution": "Some of these results are doubtful; see the notes after them.", "values": {"host_band_gap_eV": 4.96, "stable_charges": null, "transition_levels": [{"charges": "+4/+3", "above_valence_band_eV": null, "below_conduction_band_eV": null}, {"charges": "+3/+1", "above_valence_band_eV": null, "below_conduction_band_eV": null}, {"charges": "+1/0", "above_valence_band_eV": 1.58, "below_conduction_band_eV": 3.37}, {"charges": "0/-1", "above_valence_band_eV": 1.71, "below_conduction_band_eV": 3.24}, {"charges": "-1/-2", "above_valence_band_eV": null, "below_conduction_band_eV": null}, {"charges": "-2/-4", "above_valence_band_eV": null, "below_conduction_band_eV": null}], "formation_energy_with_fermi_level_at_valence_band_top_eV": {"+4": null, "+3": 0.69, "+2": 2.22, "+1": 3.65, "0": 5.24, "-1": 6.95, "-2": null, "-3": 11.39, "-4": 12.74}, "formation_energy_with_fermi_level_in_mid_gap_eV": 2.82, "growth_for_these_energies": {"favours_the_defect": "most", "chemical_potentials_from_elements_at_0_K_eV": {"Ge": -3.59}, "in_equilibrium_with": ["O₂ gas at 1000 K and 1 bar", "solid Bi₁₂GeO₂₀ from the Materials Project"]}, "opposite_growth": {"chemical_potentials_from_elements_at_0_K_eV": {"Ge": -0.76}, "in_equilibrium_with": ["elemental Bi", "solid GeO₂ from the Materials Project"], "adds_to_formation_energy_eV": 2.83}, "unpaired_electrons": {"+4": 2, "+3": 1, "+1": 1, "0": 0, "-1": 1, "-2": 0, "-4": 0}}, "structure": {"cell": {"a": 10.543}, "sites": [["Bi", "16c", 0.0865, 0.0865, 0.0865], ["Ge", "12a", 0.375, 0, 0.25], ["O", "48e", 0.0383, 0.1237, 0.6804]], "relaxed_in": "r²SCAN", "starting_structure": "a measured one from the Crystallography Open Database"}, "ground_state": {"method": "r²SCAN", "program": "our DFT code", "energy_above_hull_meV_per_atom": 0, "magnetic_order": "none"}, "notes_on_the_results": {"notes": ["Charges from +4 to −4 were calculated, in a supercell of 76 atoms whose images lie 10.5 Å apart. There, at one mean-value k-point, away from Γ, VASP relaxed 58 defect structures with PBEsol, and then, with r²SCAN, the best at each charge that the defect held. A relaxation stops, often at its first step in the second functional, once it is predicted to gain under 4 meV more in the first or 8 meV in the second, and that gain is counted. One that runs out of steps may have up to 50 meV left. The size correction (after Kumagai and Oba) uses a static permittivity of 15.5.", "Aligned by the mean electrostatic potential, HSE06's valence-band top lies 0.51 eV below r²SCAN's, and its conduction-band bottom 0.27 eV above r²SCAN's, whose gap is 4.17 eV with the supercell's settings. These values leave out spin–orbit coupling, which narrows the ground state's gap by 0.47 eV. Unless it is said below, a deep level stays put while those edges move, so its depth changes by that edge's shift.", "The formation energies and levels are from single points in our DFT code with r²SCAN, at the same k-point, on the structures that VASP relaxed: the perfect cell's and the defect's at charges of +4, +3, +2, +1, 0, −1, −2, −3 and −4. The elements' energies are our DFT code's too, as the chemical potentials are. The structures, the spins, the orbitals that decide which states count and the relaxation that follows a capture are VASP's. So are r²SCAN's own gap and band edges above, and the energy by which the perfect crystal traps a carrier, which therefore compares only roughly with the energies here.", "At a charge of −4, one O atom nearby moves 1.3 Å away from the site, and then has 1 Ge at 2.02 Å and 2 Bi at 2.17 to 2.49 Å, while 3 other O atoms move 1.3 Å away from the site. At a charge of −1, with one unpaired electron and 92% of the atoms' spin on two O, one O atom nearby moves 1.4 Å, and then has 1 O at 1.34 Å, while 2 other O atoms move 1.3 Å away from the site. At a charge of 0, one O atom nearby moves 2.1 Å, into the empty site, and then has 2 O at 1.41 to 1.48 Å, while one other O atom moves 1.3 Å away from the site. At a charge of +1, with one unpaired electron and 90% of the atoms' spin on three O, one O atom nearby moves 2.1 Å, into the empty site, and then has 2 O at 1.34 to 1.40 Å, while one other O atom moves 1.3 Å away from the site. At a charge of +3, with one unpaired electron and 94% of the atoms' spin on four O, one O atom nearby moves 1.8 Å, into the empty site, and then has 1 O at 1.30 Å, while one other O atom moves 1.7 Å, and 4 atoms have between them formed 2 O–O bonds of 1.30 Å.", "At a charge of +2 it or the atoms near it can rearrange, but the best such structure that was found seems to miss being stable by 0.05 eV (which isn't settled) where it comes nearest: one O atom nearby moves 1.5 Å, into the empty site, and then has 2 O at 1.38 to 1.57 Å, while one other O atom moves 1.5 Å towards the site, and 4 atoms have between them formed 3 O–O bonds of 1.38 to 1.57 Å.", "Where a closed shell's last filled and first empty orbitals lay close in energy and were at least partly localised, our DFT code relaxed it in r²SCAN both without spin and as a triplet. For the charge of +4, where they lay 0.29 eV apart, the triplet was then relaxed in VASP too, and there it lies 0.28 eV lower than the closed shell, and so takes its place. No state with opposed spins and no net moment was sought.", "The following capture's numbers are only for information, and aren't settled, since the energy of one of its two charges isn't. At a charge of −1 the defect can capture an electron from the conduction-band bottom, which frees 2.67 eV. The atoms then move, by 16.9 amu^½ Å in mass-weighted distance, and give 1.42 eV to phonons, so the emission peaks at 1.24 eV. Of that relaxation, 0.45 eV is the correction for the cell's size, mostly for the ions' polarisation beyond it. The motion and its forces are only those within the cell. By the forces that set off that motion, the phonons' mean energy is 65 meV, and so the Huang–Rhys factor is 22. That makes the band 0.72 eV wide at half its height in the cold, and 0.78 eV at 300 K. The two states' parabolas cross 0.27 eV up, which is the classical barrier to capture without light. Any error in HSE06's gap passes into these energies. This capture is at the level (−1/−2), 2.29 eV above the valence-band top and 2.67 eV below the conduction-band bottom. That isn't among the levels above, since the state at a charge of −2 seems to miss being stable by 0.36 eV (which isn't settled) where it comes nearest. In that state, one O atom nearby moves 1.3 Å away from the site, and then has 1 Ge at 2.01 Å and 2 Bi at 2.21 to 2.36 Å, while 5 other O atoms move 0.7 to 1.3 Å, and two O have formed a bond of 1.48 Å.", "This method gives each carrier all of its band edge's move from r²SCAN to HSE06, or none of it, though a carrier may really take a part. Carriers that several atoms near the defect share are given none, which may leave the calculated state too low at a charge of +4, +3 and +1. So the energy at a charge of +4 turns on that, and isn't settled. That leaves the list of stable charges and the levels (+4/+3) and (+3/+1) unsettled.", "The closed shell at a charge of −2 came out unstable beside a stable open one, from whose structure it wasn't started. So a lower form or spin of it may have been missed, and its energy and levels aren't settled.", "These numbers aren't settled, and are only for information. The charges that came out stable are +4, +3, +1, 0, −1 and −4. With the Fermi level at the valence-band top, the formation energy came out at 0.14 eV at a charge of +4 and 9.24 eV at −2. Counted from the valence-band top, the runs put the level (+4/+3) at 0.55 eV, the level (+3/+1) at 1.48 eV and the level (−1/−4) at 1.93 eV.", "O₂ is taken as no richer than at 1000 K and 1 bar, and all else is at 0 K. With the Fermi level less than 1.77 eV below the conduction-band bottom its energy is below zero, so it would form until it had pushed the Fermi level back.", "By this method, the last hole at a charge of +4 is bound hardly more deeply, if at all, than one that traps itself in the perfect crystal, which gains 0.36 eV with its self-interaction avoided. So it may belong or pass to the host, and that charge may not be stable. The charge 0 is stable by only 0.07 eV, which is within this method's error, so it may not be stable at all. Its structure at a charge of +4 isn't described here, and may differ by bonds that are broken or made. Only the nearest neighbours are listed, so longer bonds may be left out. In such a compound of Bi, HSE06's gap may be too wide as well as too narrow, and the levels' depths err with it. The edges' error also passes into the formation energies of charged states, and of those with a shallow or localised carrier.", "The remaining notes are on the crystal's structure and ground state.", "The ground state's band edges weren't searched for again with spin–orbit coupling, so its gap with that may be too wide.", "Without spin–orbit coupling, a wide gap in r²SCAN of an oxide of Bi is typically within about 10% of the measured edge of absorption."]}, "run_times": {"this_property": ["Our DFT code, HSE06 single point with band energies (38 atoms, 2×2×2 k-mesh, bands at 2 k-points): 2.2 min on 16 vCPUs (AMD EPYC).", "Our DFT code, r²SCAN single point with band energies (38 atoms, 32 k-points, bands at 4 k-points): 41 s on 4 vCPUs (AMD EPYC).", "Our DFT code, r²SCAN DFPT Γ-point phonons, permittivity and Born charges with their ground state (38 atoms, 3×3×3 k-mesh, further k-points of its own for the field's response): 2.1 min on 16 vCPUs (AMD EPYC).", "pydefect, finite-size charge corrections, 62 runs: 2 to 4 s each on 4 vCPUs (AMD EPYC), summing to 2.8 min.", "Our DFT code, r²SCAN relaxation of a supercell's atoms, to compare its spins, 2 runs (75 atoms, 1 k-point, 8 steps): 7.0 min and 21 min (spin-polarised) on 4 vCPUs (Intel Xeon).", "Our DFT code, r²SCAN single point, 10 runs (1 k-point): from 23 s (75 atoms) to 2.2 min (75 atoms, spin-polarised, charged cell) on 4 vCPUs (Intel Xeon), summing to 12 min.", "Its runs, timed or not, include those on the perfect crystal, and any on an element, but not those behind its hull of competing phases."]}}